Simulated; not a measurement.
{"formula": "Rb5RuO4F2", "space_group": "Amm2", "property": "relaxed structure and formation energy", "method": {"name": "r²SCAN", "program": "dft", "known_error": "On oxides and halides in our tests, it missed measured formation enthalpies by 0.07 eV per atom and volumes by 1% on average. Its competing phases and elements may have used any of our builds. Put on one zero, their energies agreed within 0.13 meV per atom in nine of ten, but about one magnetic run in fifty ended in another state."}, "notes": ["A learned potential took the relaxation's first steps, and DFT finished it. No distortion of lower symmetry was looked for, except any that an order of spins or orbitals brings, so the crystal may be unstable against one.", "The hull is built from a list of measured and predicted phases of these elements, in the same method. Most of those were relaxed by a learned potential and then loosely by DFT, which in a few left the potential's cell as it was.", "In our tests the cohesive energies of 22 transition metals missed by 0.4 eV per atom on average, and a compound carries its elements' errors in proportion.", "A label such as Rb1 counts that element's sites, in the structure's order.", "The formation energy is relative to bcc Rb, hcp Ru, O₂ molecules and F₂ molecules.", "Our list of phases has no other structure of this formula, so none was compared.", "Its gap is called direct or indirect in the zone of the magnetic cell, which is twice as large as the crystal's primitive cell and folds its bands.", "The calculation leaves out spin–orbit coupling, which is strong on Ru, and can change or remove the moments, and with them the order and any gap.", "r²SCAN can choose the wrong magnetic order, or give one to a crystal that really has none."], "caution": "Some of these results are doubtful; see the notes after them.", "values": {"formation_energy_eV_per_atom": -1.868, "energy_above_hull_meV_per_atom": 49, "cohesive_energy_eV_per_atom": 3.8, "band_gap_eV": 0.35, "gap_is_direct": false, "least_direct_gap_eV": 0.44, "density_g_per_cm3": 3.94, "volume_Å3_per_atom": 22.17, "magnetic_order": "antiferromagnetic", "kind_of_order_is_decided_in_this_method": false, "net_moment_μB_per_formula_unit": 0.0, "dimensions_of_bonding": 3, "is_polar": true, "nearest_neighbours_Å": {"Ru–O": 1.83, "Rb–F": 2.75, "Rb–O": 2.76}, "neighbours": {"Rb1": "2 O at 2.76 Å and 4 F (2 at 2.78 and 2 at 3.21 Å)", "Rb2": "2 F at 2.75 and 2.80 Å and 4 O (3 at 2.81 to 2.92 and 1 at 3.33 Å)", "Ru": "4 O at 1.83 Å [RuO₄ tetrahedron, angles 101 to 113°]", "O1": "1 Ru at 1.83 Å and 5 Rb (1 at 2.76, 2 at 2.92 and 2 at 3.33 Å)", "O2": "1 Ru at 1.83 Å and 4 Rb (2 at 2.81 and 2 at 2.91 Å)", "F": "6 Rb (5 at 2.75 to 2.80 and 1 at 3.21 Å)"}, "shortest_distances_of_other_pairs_Å": {"Rb–Rb": 3.55, "Rb–Ru": 3.65}, "lowest_mixture_of_other_formulas": [{"formula": "Rb3RuO4", "space_group": "P-1", "share_of_atoms": 0.667, "formation_energy_eV_per_atom": -1.44, "structure_is_by_analogy": true}, {"formula": "RbF", "space_group": "Fm-3m", "share_of_atoms": 0.333, "formation_energy_eV_per_atom": -2.87, "structure_is_from": "the Materials Project"}], "energy_above_that_mixture_meV_per_atom": 49}, "structure": {"cell": {"a": 8.058, "b": 9.935, "c": 6.645}, "sites": [["Rb", "2a", 0, 0, 0], ["Rb", "8f", 0.2628, 0.1871, 0.4815], ["Ru", "2b", 0.5, 0, 0.982], ["O", "4c", 0.3192, 0, 0.1491], ["O", "4e", 0.5, 0.142, 0.8055], ["F", "4d", 0, 0.2204, 0.7419]], "relaxed_in": "r²SCAN", "before_relaxation": {"source": "a calculated one from the Alexandria database", "space_group": "Amm2", "cell": {"a": 8.057, "b": 10.399, "c": 6.734}, "sites": [["Rb", "2a", 0, 0, 0], ["Rb", "8f", 0.2631, 0.1863, 0.4901], ["Ru", "2b", 0.5, 0, 0.9984], ["O", "4c", 0.3164, 0, 0.1653], ["O", "4e", 0.5, 0.14, 0.826], ["F", "4d", 0, 0.2133, 0.7529]]}}, "notes_on_the_results": {"notes": ["The magnetic order is undecided, since the lowest states are too close to rank with confidence.", "Without a U, the gap in r²SCAN of a compound with moments on an open d shell can be several times too narrow."]}, "run_times": {"relaxation_and_ground_state": ["The learned potential PET-MAD, first guess at the structure, which DFT may not use (12 atoms): 9 s on 4 vCPUs (Intel Xeon).", "r²SCAN single point, 8 runs: from 16 s (12 atoms, 48 k-points, light settings) to 60 s (12 atoms, 144 k-points, spin-polarised) on 4 vCPUs (Intel Xeon), summing to 4.1 min.", "r²SCAN single point, 5 runs (spin-polarised): from 12 s (24 atoms, 32 k-points, light settings) to 35 s (24 atoms, 72 k-points) on 16 vCPUs (Intel Xeon), summing to 1.9 min.", "r²SCAN relaxation, 4 runs (spin-polarised): from 17 s (24 atoms, 36 k-points, 2 steps) to 27 s (12 atoms, 96 k-points, 6 steps) on 16 vCPUs (Intel Xeon), summing to 85 s.", "r²SCAN single point with band energies, 2 runs (24 atoms, 72 k-points, spin-polarised): 62 s (bands at 37 k-points) and 1.9 min (bands at 84 k-points) on 16 vCPUs (Intel Xeon).", "Together these used 2.0 vCPU-hours."]}}